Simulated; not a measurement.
{"material": "amorphous Sb₁₇As₁₁Se₆₁S₁₁", "family": "infrared chalcogenide glasses", "design": {"base": "Se", "second": "Sb", "second_percent": 17, "third": "S", "third_percent": 11, "fourth": "As", "fourth_percent": 11}, "nominal_atomic_percent": {"As": 11.0, "S": 11.0, "Sb": 17.0, "Se": 61.0}, "method": "One cell of this glass. A learned potential (a NEP) made a melt of about 100 atoms at 1400 K. The DFT code then cooled it on r²SCAN+rVV10's own forces, from 1200 to 300 K at 14 K/ps under 0.3 GPa, at Γ, with large-core PAW datasets, a cutoff of 300 eV, a smearing of 0.15 eV, steps of 7 fs and a loose convergence of the electrons. It then relaxed the atoms and the volume at 0 K, with its usual datasets. One cell's values scatter about the glass's. The load was chosen to bring six trial glasses near their measured densities when a learned potential cooled them. So fast a quench leaves more disorder than a real glass has, and the composition may really crystallise or unmix. The DFT code calculated the cells in r²SCAN+rVV10 at Γ, without spin. A cell counts as relaxed if no force is over 0.15 eV/Å. A learned potential proposes how the ions follow a strain or a field, and directions in which it slides are pinned. That can leave one cell's modulus a fifth too high. The moduli are Voigt's averages, an upper bound. Neighbours are counted within 0.4 Å of the sum of their covalent radii but not across four-membered rings, and their means are over the atoms. The mean bond length averages each kind of bond's median. The formation energy is from the elements' crystals, in the same build and at the same cutoff but on their own k-meshes, with no correction. The electrons' responses are plain r²SCAN's. ε∞ and the Born charges are by perturbation theory, on a shifted 2×2×2 mesh. The spectrum is the DFT code's, of independent electrons on a 2×2×2 mesh, with the empty bands raised by HSE06's shift. Tauc's line is fitted where α is 100,000 to 400,000 per cm. The index is at 1550 nm, from that spectrum alone. The index leaves out the defects' absorption, below the Tauc gap or under 0.25 eV in r²SCAN. From that cut up to the foot of the range of Tauc's fit, or to 0.2 eV above the cut if that is higher, ε₂ is capped by a curve of Tauc's form, (1 − cut/E)², which is scaled to meet the spectrum there, so that ε₂ falls to zero with no step. That shape is a choice. The cut, and the share of ε₂ that the cap keeps, are the whole glass's. A nearly gapless cell's index can be a fifth from the others'. In plain r²SCAN this cell's gap is 1.34 eV at Γ, but 1.26 eV on the spectrum's mesh, so a gap at Γ overstates its band gap.", "check_against_measurements": "None of these values has been checked against measurements.", "atoms_in_the_cell": {"As": 11, "S": 11, "Sb": 17, "Se": 61}, "density_g_per_cm3": 4.383, "youngs_modulus_gpa": null, "mean_coordination": 2.28, "mean_bond_length_angstrom": 2.477, "formation_energy_ev_per_atom": -0.051, "static_dielectric_constant": 14.716, "refractive_index": 2.853, "tauc_gap_ev": null, "bulk_modulus_gpa": null, "shear_modulus_gpa": null, "electronic_dielectric_constant": 8.226, "hse06_gap_between_levels_at_gamma_ev": 1.812, "failures": [], "structure_relaxed_by_dft": {"cubic_cell_side_angstrom": 14.51, "positions_angstrom": {"As": [[2.831, 8.252, 0.691], [13.543, 1.552, 14.425], [13.779, 8.657, 0.11], [12.99, 12.54, 1.084], [0.595, 10.259, 4.499], [7.299, 6.488, 9.68], [10.558, 7.544, 2.069], [0.284, 1.673, 3.173], [2.884, 10.637, 7.263], [13.574, 8.969, 7.581], [1.282, 6.792, 12.068]], "S": [[5.818, 9.336, 8.199], [6.304, 3.34, 5.761], [5.904, 6.15, 3.502], [3.649, 2.431, 10.614], [8.673, 9.083, 11.358], [12.844, 1.176, 2.036], [8.563, 6.487, 1.825], [7.979, 4.072, 13.413], [5.996, 0.282, 9.16], [11.912, 4.082, 10.566], [11.442, 8.971, 6.745]], "Sb": [[7.828, 5.071, 4.68], [5.498, 14.332, 12.645], [13.693, 5.153, 6.133], [5.04, 11.609, 3.922], [3.111, 13.87, 9.869], [13.313, 13.879, 9.344], [6.484, 11.674, 7.783], [6.099, 8.286, 5.952], [2.988, 3.726, 12.571], [11.132, 11.17, 5.748], [4.036, 5.195, 4.749], [2.429, 11.298, 12.804], [14.318, 14.211, 4.924], [5.893, 10.708, 0.191], [4.288, 3.947, 8.78], [9.394, 11.05, 0.963], [9.415, 4.343, 0.891]], "Se": [[1.485, 6.391, 0.024], [11.306, 5.523, 14.027], [1.899, 4.178, 7.598], [1.153, 10.009, 0.947], [3.91, 6.058, 10.307], [11.406, 5.866, 5.028], [14.016, 8.422, 12.206], [1.072, 7.006, 9.243], [12.895, 10.968, 3.86], [12.907, 2.963, 7.279], [12.339, 10.632, 14.222], [7.692, 4.129, 9.432], [2.266, 6.763, 3.463], [0.496, 4.413, 12.104], [10.751, 7.824, 14.156], [7.275, 0.982, 10.763], [3.715, 9.008, 12.984], [3.545, 9.75, 5.114], [9.763, 1.587, 8.003], [4.129, 12.698, 7.073], [9.494, 9.488, 3.052], [13.759, 3.51, 9.474], [8.612, 1.798, 3.435], [2.414, 2.384, 6.114], [7.249, 11.334, 5.307], [8.271, 6.838, 6.524], [10.705, 13.123, 1.735], [2.647, 1.349, 13.721], [6.809, 12.122, 12.017], [11.524, 10.465, 9.777], [9.322, 14.072, 10.684], [6.244, 3.053, 14.35], [1.254, 4.629, 2.977], [4.028, 11.552, 10.72], [0.841, 12.339, 9.714], [13.672, 5.086, 1.992], [1.672, 14.43, 12.095], [0.696, 11.549, 6.531], [9.291, 3.858, 7.643], [1.551, 14.163, 2.987], [9.203, 10.319, 9.608], [6.828, 0.782, 0.196], [11.936, 13.236, 7.226], [12.079, 4.155, 3.53], [5.903, 5.822, 11.567], [1.382, 0.431, 6.916], [9.37, 14.423, 4.709], [6.352, 2.05, 3.92], [4.291, 6.613, 6.87], [7.268, 12.471, 1.62], [4.008, 12.542, 0.064], [13.364, 13.802, 13.583], [8.263, 0.28, 6.743], [11.974, 12.382, 11.043], [8.964, 12.85, 12.653], [9.307, 7.017, 10.901], [11.079, 2.229, 11.445], [0.372, 8.157, 5.707], [5.226, 9.513, 2.446], [13.391, 6.663, 8.471], [11.28, 2.263, 13.802]]}}, "notes_on_the_results": {"why_null": "Values of tauc_gap_ev that aren't known to be sound are left out. Values of youngs_modulus_gpa, bulk_modulus_gpa and shear_modulus_gpa that aren't known to be sound are left out."}, "run_times": ["melt and quench on a learned NEP in LAMMPS, and an anneal on PET-MAD-S 1.6, of which only 4 hot melts are used here, 6 runs (100 atoms): 924 to 1,544 s each on 4 vCPUs (AMD EPYC).", "r²SCAN+rVV10 dynamics in the DFT code, for one of a quench's four stages, 16 runs (100 atoms): 239 to 354 s each on one H100.", "r²SCAN+rVV10 relaxation, 4 runs (100 atoms): 127 to 510 s each on 8 vCPUs (Intel Xeon).", "r²SCAN optical spectrum and HSE06 levels in the DFT code, 4 runs (100 atoms): 151 to 592 s each on 16 vCPUs (Intel Xeon).", "r²SCAN+rVV10 elastic constants in the DFT code, with the ions' moves proposed by the learned potential PET-MAD-S 1.6, 4 runs (100 atoms): 202 to 430 s each on 16 vCPUs (AMD EPYC, Intel Xeon).", "r²SCAN response to a field in the DFT code, 4 runs (100 atoms): 21 to 27 s each on one H100.", "r²SCAN+rVV10 force constants in the DFT code, along moves proposed by the learned potential PET-MAD-S 1.6, 4 runs (100 atoms): 184 to 397 s each on 16 vCPUs (AMD EPYC, Intel Xeon)."]}